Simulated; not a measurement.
{"formula": "Pr2Te4O11", "space_group": "C2/c", "property": "orbital make-up of the electronic states", "method": {"name": "r²SCAN, with Löwdin's projections of the states", "program": "our DFT code", "known_error": "In our tests on 61 crystals, our DFT code and VASP agreed within 0.05 eV on a centre and 1 point on a share nine times in ten, but another choice of orbitals often changes a share by 10 to 60% of itself, and typically moves a centre by 0.1 eV, or by 0.3 for an early metal's d and 0.7 for a metal's p."}, "notes": ["Our DFT code projects the states on free atoms' orbitals, made orthogonal by Löwdin's method, and our own script averages over energy, so counts and shares are approximate.", "A shell's centre is the mean energy of the middle 80% of its filled states, over all its element's atoms, and its marks are the means around their 10% and 90% points. Its count includes its share of the bonds, so a formally empty shell has one too.", "What a shell has below the lowest energy that is counted, as in the 2s bands of N, O and F, is left out, so its count can be short.", "Energies are from the valence-band top, and states are counted down to −12 eV, or −17 for Te 5s. A shell may have gaps between its marks, so its centre is a mean and needn't be a level. Weight in a distant band can pull a mark far out, and the centre too.", "The shares of the highest filled and the lowest empty state are means over any states that are degenerate with them. Those within 0.3 eV can differ, since a flatter band nearby can outweigh that state.", "The rest of the states lies in shells that aren't named, such as most elements' outer s, or in no orbital, as between the atoms. Most metals' empty p shells aren't projected on, so their neighbours' counts and shares take in part of that weight.", "The d shell of Pr is wide enough to take in part of the neighbours' states, so its weight in the filled states can be too high.", "These states are calculated without spin–orbit coupling, which would split Te 5p.", "The remaining notes are on the crystal's structure and ground state.", "Pr is calculated as trivalent, with its 4f electrons held in the core, so their moment and levels are left out. Its PAW file is pslibrary's, regenerated with an added f projector that was set by agreement with VASP.", "Pr's filled 4f level can really lie above the anions' bands, and narrow the gap greatly.", "The gap in r²SCAN is usually too narrow, unless a real 4f level lies inside it.", "The ground state's values with spin–orbit coupling are our DFT code's without it, plus the changes that VASP finds in r²SCAN, since our DFT code can't add it with our PAW files that hold 4f electrons in the core."], "structure": {"cell": {"a": 12.756, "b": 5.283, "c": 16.475, "beta": 105.44}, "sites": [["Pr", "8f", 0.1178, 0.2449, 0.0375], ["Te", "8f", 0.1184, 0.2261, 0.7011], ["Te", "8f", 0.1319, 0.2205, 0.3727], ["O", "4e", 0, 0.6522, 0.25], ["O", "8f", 0.0255, 0.0953, 0.6008], ["O", "8f", 0.0734, 0.3765, 0.4531], ["O", "8f", 0.1456, 0.45, 0.1716], ["O", "8f", 0.2073, 0.0389, 0.9421], ["O", "8f", 0.2515, 0.4312, 0.3727]], "relaxed_in": "r²SCAN", "starting_structure": "a measured one from the Crystallography Open Database"}, "values": {"filled_shells": {"Pr 5d": {"electrons_per_atom": 1.1, "centre_eV": -3.12, "lower_mark_eV": -5.7, "upper_mark_eV": -1.2}, "Te 5s": {"electrons_per_atom": 1.3, "centre_eV": -8.06, "lower_mark_eV": -10.4, "upper_mark_eV": -0.8}, "Te 5p": {"electrons_per_atom": 1.9, "centre_eV": -4.13, "lower_mark_eV": -6.0, "upper_mark_eV": -1.2}, "O 2p": {"electrons_per_atom": 5.0, "centre_eV": -2.43, "lower_mark_eV": -5.4, "upper_mark_eV": -0.8}}, "shares_within_0.3_eV_of_the_valence_band_top_percent": {"O 2p": 72, "Te 5s": 13, "Te 5p": 10, "Pr 5d": 2, "the rest": 3}, "shares_within_0.3_eV_of_the_conduction_band_bottom_percent": {"Te 5p": 50, "O 2p": 20, "Pr 5d": 10, "Te 5s": 4, "the rest": 16}, "shares_of_the_highest_filled_state_percent": {"O 2p": 74, "Te 5s": 13, "Te 5p": 10, "the rest": 3}, "shares_of_the_lowest_empty_state_percent": {"Te 5p": 49, "O 2p": 19, "Pr 5d": 12, "Te 5s": 6, "the rest": 15}}, "ground_state": {"method": "r²SCAN", "program": "our DFT code", "energy_above_hull_meV_per_atom": 0, "magnetic_order_without_4f_moments": "none"}, "run_times": {"this_property": ["Our DFT code, r²SCAN single point with density of states (34 atoms, 6×6×6 k-mesh, 12×12×12 k-mesh for the density of states): 7.6 min on 16 vCPUs (AMD EPYC)."]}}